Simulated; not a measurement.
{"material": "Na(110) on Ni₂Si(210) (Co₂Si structure)", "family": "metal films on silicides and a germanide", "design": {"metal": "Na(110)", "substrate": "Ni2Si(210)"}, "interface": "Na(110) on Ni₂Si(210) (Co₂Si structure)", "metal_structure": "bcc", "model": "A clean film on a clean face, at 0 K. It is strained to a common cell with at least six of its atoms to a layer, and never to a smaller one or a multiple of that, even where the two lattices match, so it usually meets the face at many different sites. The work of adhesion is the work to part them, or twice the metal's surface energy if that is less. The contact angle follows from it by the Young–Dupré equation.", "method": "r²SCAN+rVV10 with PAW at 450 eV, in the DFT code. The learned potential PET-MAD searched for the face's reconstruction and the film's placing, and DFT relaxed the lowest that it found, with the ceramic's lower half held and the film's outer layers rigid. There is no dipole correction. Each material's crystal and surface energy, and an insulator's band edges, were calculated once beforehand, and aren't among this design's timed runs.", "check_against_measurements": {"summary": "No measurement of wetting was found for these crystals, so the values are unchecked. On insulating oxides and halides, the same method's changes were 0.73 J/m² off, against 0.84 for predicting none.", "properties": {}}, "work_of_adhesion_J_per_m2": 0.53, "work_to_part_J_per_m2": 1.5, "work_to_part_before_sides_relax_J_per_m2": 1.58, "work_to_part_by_PET_MAD_J_per_m2": 1.3, "given_back_as_sides_relax_J_per_m2": {"film": 0.03, "ceramic": 0.04}, "contact_angle_degrees": 0, "metal_surface_energy_J_per_m2": 0.26, "ceramic_surface_energy_mean_of_both_faces_J_per_m2": 2.19, "first_layer_above_highest_ceramic_atom_angstrom": 2.15, "first_layer_to_nearest_ceramic_atom": {"Na–Si": {"least_angstrom": 2.88, "mean_angstrom": 3.04, "film_atoms": 10, "film_atoms_near_the_least": 9, "near_means_within_angstrom": 0.35}, "Na–Ni": {"least_angstrom": 2.67, "mean_angstrom": 2.81, "film_atoms": 10, "film_atoms_near_the_least": 10, "near_means_within_angstrom": 0.35}}, "in_the_top_angstrom_of_a_cell_of_the_bare_face": "4 Si and 8 Ni", "area_angstrom2": 124.1, "film_principal_strains": [0.0449, -0.052], "angle_as_laid_between_film_shortest_in_plane_bond_and_face_shortest_repeat_degrees": 14.2, "k_mesh": [3, 3, 1], "crystals": ["Ni₂Si is indexed in Pnma, with a = 4.908 Å, b = 3.693 Å, c = 6.997 Å, as DFT relaxed it. It started from the Crystallography Open Database's entry 2310985, which PET-MAD relaxed first."], "structure_relaxed_by_PET_MAD": {"cell_angstrom": [[-8.869, 6.997, 0.0], [-8.869, -6.997, 0.0], [0.0, 0.0, 31.264]], "elements": ["Si", "Si", "Si", "Si", "Ni", "Ni", "Ni", "Ni", "Ni", "Ni", "Ni", "Ni", "Ni", "Ni", "Ni", "Ni", "Ni", "Ni", "Ni", "Ni", "Si", "Si", "Si", "Si", "Si", "Si", "Si", "Si", "Ni", "Ni", "Ni", "Ni", "Ni", "Ni", "Ni", "Ni", "Ni", "Ni", "Ni", "Ni", "Ni", "Ni", "Ni", "Ni", "Si", "Si", "Si", "Si", "Si", "Si", "Si", "Si", "Ni", "Ni", "Ni", "Ni", "Ni", "Ni", "Ni", "Ni", "Ni", "Ni", "Ni", "Ni", "Ni", "Ni", "Ni", "Ni", "Si", "Si", "Si", "Si", "Si", "Si", "Si", "Si", "Ni", "Ni", "Ni", "Ni", "Ni", "Ni", "Ni", "Ni", "Ni", "Ni", "Ni", "Ni", "Ni", "Ni", "Ni", "Ni", "Si", "Si", "Si", "Si", "Si", "Si", "Si", "Si", "Ni", "Ni", "Ni", "Ni", "Ni", "Ni", "Ni", "Ni", "Ni", "Ni", "Ni", "Ni", "Ni", "Ni", "Ni", "Ni", "Si", "Si", "Si", "Si", "Na", "Na", "Na", "Na", "Na", "Na", "Na", "Na", "Na", "Na", "Na", "Na", "Na", "Na", "Na", "Na", "Na", "Na", "Na", "Na", "Na", "Na", "Na", "Na", "Na", "Na", "Na", "Na", "Na", "Na", "Na", "Na", "Na", "Na", "Na", "Na", "Na", "Na", "Na", "Na"], "positions_angstrom": [[-10.465, -2.66, 5.5], [-10.465, 4.337, 5.5], [-14.896, -0.834, 5.505], [-6.028, -0.834, 5.505], [-12.64, -1.402, 5.677], [-3.772, -1.402, 5.677], [-8.207, 4.902, 5.678], [-8.207, -2.094, 5.678], [-5.788, 3.937, 5.796], [-5.788, -3.06, 5.796], [-10.222, -0.432, 5.795], [-1.353, -0.432, 5.795], [-12.26, -3.896, 6.119], [-12.26, 3.1, 6.119], [-7.825, 0.4, 6.119], [-16.694, 0.4, 6.119], [-5.504, 1.392, 6.186], [-14.372, 1.392, 6.186], [-9.936, -4.884, 6.185], [-9.936, 2.112, 6.185], [-3.207, 0.841, 6.126], [-12.076, 0.841, 6.126], [-7.64, 2.659, 6.125], [-7.64, -4.338, 6.125], [-13.454, -2.676, 7.607], [-4.586, -2.676, 7.607], [-9.021, -0.822, 7.606], [-9.021, 6.175, 7.606], [-11.232, -2.039, 7.647], [-11.232, 4.958, 7.647], [-15.668, -1.458, 7.648], [-6.799, -1.458, 7.648], [-8.898, -3.11, 7.784], [-8.898, 3.887, 7.784], [-13.333, -0.388, 7.783], [-4.464, -0.388, 7.783], [-6.468, 3.054, 8.124], [-6.468, -3.942, 8.124], [-2.033, 0.445, 8.124], [-10.902, 0.445, 8.124], [-8.604, 1.446, 8.273], [-8.604, -5.551, 8.273], [-4.169, 2.053, 8.274], [-13.038, 2.053, 8.274], [-6.369, 0.784, 8.234], [-15.237, 0.784, 8.234], [-10.803, -4.281, 8.233], [-10.803, 2.716, 8.233], [-7.666, 4.295, 9.642], [-7.666, -2.701, 9.642], [-12.101, -0.797, 9.642], [-3.232, -0.797, 9.642], [-14.315, -2.051, 9.647], [-5.446, -2.051, 9.647], [-9.88, -1.447, 9.647], [-9.88, 5.55, 9.647], [-12.0, -3.079, 9.795], [-12.0, 3.918, 9.795], [-16.434, -0.419, 9.795], [-7.565, -0.419, 9.795], [-9.561, -3.919, 10.148], [-9.565, 3.084, 10.161], [-5.127, 0.42, 10.16], [-13.998, 0.416, 10.149], [-2.832, 1.461, 10.314], [-11.707, 1.456, 10.323], [-7.265, 2.047, 10.322], [-7.274, -4.958, 10.319], [-9.48, -6.215, 10.286], [-9.484, 0.792, 10.282], [-5.044, 2.715, 10.302], [-13.921, 2.711, 10.275], [-15.18, -0.77, 11.734], [-6.3, -0.772, 11.743], [-10.735, -2.732, 11.723], [-10.742, 4.267, 11.762], [-12.983, -1.458, 11.691], [-4.09, -1.482, 11.683], [-8.534, 4.962, 11.693], [-8.54, -2.035, 11.692], [-6.218, 3.944, 11.861], [-6.244, -3.059, 11.81], [-10.672, -0.438, 11.819], [-1.796, -0.45, 11.833], [-12.644, -3.901, 12.198], [-12.656, 3.078, 12.154], [-8.22, 0.405, 12.154], [-17.085, 0.416, 12.183], [-10.312, -4.984, 12.298], [-10.333, 2.03, 12.319], [-5.902, 1.474, 12.325], [-14.756, 1.473, 12.295], [-3.682, 0.788, 12.364], [-12.55, 0.771, 12.408], [-8.107, 2.717, 12.398], [-8.12, -4.28, 12.398], [-9.481, -0.799, 13.797], [-9.453, 6.217, 13.808], [-13.889, -2.722, 13.873], [-5.042, -2.706, 13.767], [-7.187, 5.544, 13.749], [-7.196, -1.454, 13.761], [-11.616, -2.012, 13.71], [-2.776, -2.059, 13.802], [-9.3, -3.05, 13.948], [-9.288, 3.952, 13.941], [-13.708, -0.461, 13.993], [-4.876, -0.449, 13.867], [-6.885, 3.022, 14.289], [-6.882, -3.948, 14.234], [-2.455, 0.457, 14.233], [-11.308, 0.479, 14.265], [-4.515, 2.026, 14.327], [-13.389, 2.077, 14.284], [-8.956, -5.55, 14.353], [-8.938, 1.416, 14.27], [-11.186, -4.252, 14.319], [-11.124, 2.72, 14.441], [-6.706, 0.765, 14.436], [-15.564, 0.788, 14.371], [-30.446, 1.458, 16.835], [-25.958, -1.55, 16.422], [-26.717, 2.101, 16.836], [-27.902, 5.262, 16.47], [-22.391, -1.632, 16.45], [-23.231, 2.035, 16.934], [-24.341, 5.372, 16.462], [-19.755, 1.561, 16.922], [-29.542, -1.796, 16.409], [-25.214, -4.887, 16.89], [-31.85, 0.049, 19.857], [-27.219, -3.369, 19.798], [-28.263, 0.052, 19.758], [-28.999, 3.592, 19.785], [-23.658, -3.363, 19.82], [-24.722, 0.083, 19.797], [-25.432, 3.646, 19.864], [-21.201, 0.032, 19.851], [-21.868, 3.626, 19.861], [-17.65, 0.049, 19.789], [-30.407, 1.848, 22.788], [-25.973, -1.65, 22.788], [-26.86, 1.848, 22.788], [-27.746, 5.347, 22.788], [-22.425, -1.65, 22.788], [-23.312, 1.848, 22.788], [-24.199, 5.347, 22.788], [-19.765, 1.848, 22.788], [-29.52, -1.65, 22.788], [-25.086, -5.148, 22.788], [-31.737, 0.099, 25.764], [-27.303, -3.399, 25.764], [-28.19, 0.099, 25.764], [-29.077, 3.597, 25.764], [-23.756, -3.399, 25.764], [-24.642, 0.099, 25.764], [-25.529, 3.597, 25.764], [-21.095, 0.099, 25.764], [-21.982, 3.597, 25.764], [-17.548, 0.099, 25.764]]}, "structure_relaxed_by_DFT": {"cell_angstrom": [[-8.869, 6.997, 0.0], [-8.869, -6.997, 0.0], [0.0, 0.0, 31.264]], "elements": ["Si", "Si", "Si", "Si", "Ni", "Ni", "Ni", "Ni", "Ni", "Ni", "Ni", "Ni", "Ni", "Ni", "Ni", "Ni", "Ni", "Ni", "Ni", "Ni", "Si", "Si", "Si", "Si", "Si", "Si", "Si", "Si", "Ni", "Ni", "Ni", "Ni", "Ni", "Ni", "Ni", "Ni", "Ni", "Ni", "Ni", "Ni", "Ni", "Ni", "Ni", "Ni", "Si", "Si", "Si", "Si", "Si", "Si", "Si", "Si", "Ni", "Ni", "Ni", "Ni", "Ni", "Ni", "Ni", "Ni", "Ni", "Ni", "Ni", "Ni", "Ni", "Ni", "Ni", "Ni", "Si", "Si", "Si", "Si", "Si", "Si", "Si", "Si", "Ni", "Ni", "Ni", "Ni", "Ni", "Ni", "Ni", "Ni", "Ni", "Ni", "Ni", "Ni", "Ni", "Ni", "Ni", "Ni", "Si", "Si", "Si", "Si", "Si", "Si", "Si", "Si", "Ni", "Ni", "Ni", "Ni", "Ni", "Ni", "Ni", "Ni", "Ni", "Ni", "Ni", "Ni", "Ni", "Ni", "Ni", "Ni", "Si", "Si", "Si", "Si", "Na", "Na", "Na", "Na", "Na", "Na", "Na", "Na", "Na", "Na", "Na", "Na", "Na", "Na", "Na", "Na", "Na", "Na", "Na", "Na", "Na", "Na", "Na", "Na", "Na", "Na", "Na", "Na", "Na", "Na", "Na", "Na", "Na", "Na", "Na", "Na", "Na", "Na", "Na", "Na"], "positions_angstrom": [[-10.465, -2.66, 5.5], [-10.465, 4.337, 5.5], [-14.896, -0.834, 5.505], [-6.028, -0.834, 5.505], [-12.64, -1.402, 5.677], [-3.772, -1.402, 5.677], [-8.207, 4.902, 5.678], [-8.207, -2.094, 5.678], [-5.788, 3.937, 5.796], [-5.788, -3.06, 5.796], [-10.222, -0.432, 5.795], [-1.353, -0.432, 5.795], [-12.26, -3.896, 6.119], [-12.26, 3.1, 6.119], [-7.825, 0.4, 6.119], [-16.694, 0.4, 6.119], [-5.504, 1.392, 6.186], [-14.372, 1.392, 6.186], [-9.936, -4.884, 6.185], [-9.936, 2.112, 6.185], [-3.207, 0.841, 6.126], [-12.076, 0.841, 6.126], [-7.64, 2.659, 6.125], [-7.64, -4.338, 6.125], [-13.454, -2.676, 7.607], [-4.586, -2.676, 7.607], [-9.021, -0.822, 7.606], [-9.021, 6.175, 7.606], [-11.232, -2.039, 7.647], [-11.232, 4.958, 7.647], [-15.668, -1.458, 7.648], [-6.799, -1.458, 7.648], [-8.898, -3.11, 7.784], [-8.898, 3.887, 7.784], [-13.333, -0.388, 7.783], [-4.464, -0.388, 7.783], [-6.468, 3.054, 8.124], [-6.468, -3.942, 8.124], [-2.033, 0.445, 8.124], [-10.902, 0.445, 8.124], [-8.604, 1.446, 8.273], [-8.604, -5.551, 8.273], [-4.169, 2.053, 8.274], [-13.038, 2.053, 8.274], [-6.369, 0.784, 8.234], [-15.237, 0.784, 8.234], [-10.803, -4.281, 8.233], [-10.803, 2.716, 8.233], [-7.666, 4.295, 9.642], [-7.666, -2.701, 9.642], [-12.101, -0.797, 9.642], [-3.232, -0.797, 9.642], [-14.315, -2.051, 9.647], [-5.446, -2.051, 9.647], [-9.88, -1.447, 9.647], [-9.88, 5.55, 9.647], [-12.0, -3.079, 9.795], [-12.0, 3.918, 9.795], [-16.434, -0.419, 9.795], [-7.565, -0.419, 9.795], [-9.557, -3.928, 10.126], [-9.561, 3.074, 10.138], [-5.124, 0.429, 10.14], [-13.995, 0.424, 10.129], [-2.811, 1.436, 10.309], [-11.684, 1.429, 10.315], [-7.241, 2.075, 10.317], [-7.253, -4.933, 10.314], [-9.446, -6.207, 10.302], [-9.451, 0.801, 10.299], [-5.007, 2.706, 10.326], [-13.888, 2.701, 10.29], [-15.174, -0.801, 11.684], [-6.293, -0.798, 11.702], [-10.728, -2.704, 11.675], [-10.735, 4.291, 11.71], [-12.954, -1.408, 11.701], [-4.063, -1.438, 11.688], [-8.505, 4.91, 11.7], [-8.51, -2.087, 11.705], [-6.186, 3.927, 11.87], [-6.216, -3.08, 11.815], [-10.643, -0.419, 11.823], [-1.772, -0.432, 11.831], [-12.615, -3.88, 12.181], [-12.631, 3.096, 12.115], [-8.193, 0.385, 12.12], [-17.06, 0.394, 12.152], [-10.264, -4.95, 12.287], [-10.29, 2.071, 12.318], [-5.86, 1.438, 12.321], [-14.714, 1.426, 12.296], [-3.614, 0.836, 12.404], [-12.474, 0.824, 12.452], [-8.033, 2.662, 12.444], [-8.045, -4.336, 12.446], [-9.462, -0.842, 13.766], [-9.437, 6.172, 13.771], [-13.87, -2.683, 13.861], [-5.014, -2.671, 13.738], [-7.143, 5.614, 13.728], [-7.149, -1.384, 13.755], [-11.567, -2.076, 13.692], [-2.724, -2.136, 13.779], [-9.24, -3.085, 13.943], [-9.23, 3.916, 13.924], [-13.655, -0.429, 13.973], [-4.824, -0.418, 13.846], [-6.83, 3.055, 14.297], [-6.824, -3.912, 14.245], [-2.404, 0.419, 14.235], [-11.253, 0.439, 14.278], [-4.451, 2.082, 14.324], [-13.302, 2.146, 14.265], [-8.881, -5.621, 14.339], [-8.859, 1.34, 14.264], [-11.092, -4.305, 14.347], [-11.011, 2.661, 14.503], [-6.606, 0.814, 14.493], [-15.463, 0.84, 14.428], [-30.501, 1.414, 16.805], [-25.996, -1.46, 16.398], [-26.679, 2.086, 16.823], [-27.892, 5.213, 16.43], [-22.451, -1.556, 16.434], [-23.16, 2.081, 16.943], [-24.33, 5.395, 16.447], [-19.726, 1.482, 16.947], [-29.532, -1.86, 16.392], [-25.262, -4.764, 16.887], [-31.883, 0.038, 19.809], [-27.198, -3.357, 19.758], [-28.293, 0.05, 19.693], [-28.971, 3.606, 19.705], [-23.622, -3.351, 19.766], [-24.743, 0.062, 19.723], [-25.396, 3.648, 19.818], [-21.226, 0.032, 19.836], [-21.833, 3.659, 19.816], [-17.664, 0.031, 19.722], [-30.408, 1.846, 22.781], [-25.974, -1.652, 22.781], [-26.861, 1.846, 22.781], [-27.748, 5.344, 22.781], [-22.426, -1.652, 22.781], [-23.313, 1.846, 22.781], [-24.2, 5.344, 22.781], [-19.766, 1.846, 22.781], [-29.521, -1.652, 22.781], [-25.087, -5.151, 22.781], [-31.738, 0.097, 25.757], [-27.304, -3.402, 25.757], [-28.191, 0.097, 25.757], [-29.078, 3.595, 25.757], [-23.757, -3.402, 25.757], [-24.644, 0.097, 25.757], [-25.53, 3.595, 25.757], [-21.096, 0.097, 25.757], [-21.983, 3.595, 25.757], [-17.549, 0.097, 25.757]]}, "work_of_adhesion_is_capped": "The calculated work to part is larger than the metal's own work of cohesion, so the work of adhesion is the latter. The work to part is the interface's, and a margin of under about 0.1 J/m² doesn't settle which would break first.", "run_times": ["search of a film's placings with PET-MAD (160 atoms): 108 s on 16 vCPUs (AMD EPYC).", "r²SCAN+rVV10 relaxation of a slab, 5 runs (40 to 160 atoms): 40 to 669 s each on 16 vCPUs (AMD EPYC, Intel Xeon)."]}